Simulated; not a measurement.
{"formula": "NpBeP", "space_group": "P6_3/mmc", "property": "Mössbauer parameters", "of": {"nucleus": "237Np"}, "method": {"name": "r²SCAN", "program": "dft", "known_error": "In our tests its isomer shifts missed 6 measured ones by 6 mm/s on average, of a range of 92."}, "notes": ["The parameters are for atoms at rest. They are calculated with harder PAW data than usual. Velocities are for the γ ray of 59.54 keV. The coupling is eQVzz, for the ground level's tabulated quadrupole moment Q of +3886 mb (Stone, IAEA, INDC(NDS)-0833, 2021).", "The isomer shift is against NpAl₂, from the density at the nucleus by a straight line that is fitted to the measured shifts of 6 sites. So few sites, of which only one is in a metal, make the known error itself unsure. The one of Np(VI) was missed by 16 mm/s when it was left out of the fit. We haven't compared this nucleus's calculated couplings with measured ones.", "Spin–orbit coupling is left out, which can move the gradients at and beside Np. In our tests it moved some heavy elements' by next to nothing, and Bi's in Bi₂Se₃ by over half.", "The gradients are those of the magnetic state, whose order, uneven filling of the orbitals or slight distortion can give a site a gradient or an asymmetry that the structure's symmetry forbids.", "The remaining notes are on the crystal's structure and ground state.", "A partly filled 5f shell has several states in r²SCAN, and a calculation can end in one that is up to 0.1 eV per atom above the lowest, with another gap and another ranking of the magnetic orders. In our tests, r²SCAN's volumes for metals with moments on uranium, plutonium or americium ran from 6% too small to 15% too large.", "The ground state's moments on neptunium are the spins alone, without the orbital moments that spin–orbit coupling brings. The real moments on neptunium, and their order, may be quite different, and in many such metals they vanish.", "DFT can miss strong correlation in the 5f bands of neptunium, so the real states at the Fermi level may be quite different.", "r²SCAN can give a metal moments that are too large, or that the real one lacks, and can choose the wrong order."], "caution": "The crystal's structure or ground state is in some doubt; see the notes after the results.", "structure": {"cell": {"a": 3.708, "c": 8.37}, "sites": [["Np", "2a", 0, 0, 0], ["Be", "2c", "1/3", "2/3", 0.25], ["P", "2d", "1/3", "2/3", 0.75]], "relaxed_in": "r²SCAN", "starting_structure": "a calculated one from the Open Quantum Materials Database"}, "values": {"sites": {"Np": {"isomer_shift_mm_per_s": 16, "quadrupole_coupling_mm_per_s": null}}}, "ground_state": {"method": "r²SCAN", "program": "dft", "energy_above_hull_meV_per_atom": 35, "magnetic_order": "antiferromagnetic"}, "notes_on_the_results": {"notes": ["At Np the calculation gives a quadrupole coupling eQVzz of ±4.57 mm/s, from Vzz = ±2.33 and η = 1.00, with Vzz in 10²¹ V/m².", "No quadrupole coupling is given as a value, since the f shell may be partly filled, and this calculation can't be relied on for which of its orbitals are filled.", "No hyperfine field is given, since at Np it usually comes mostly from the 5f electrons' orbital moment, which needs spin–orbit coupling.", "The remaining notes are on the crystal's structure and ground state.", "In its magnetic order, a distortion strains the crystal by up to 0.6%, which is averaged out in the structure that is given."]}, "run_times": {"this_property": ["r²SCAN single point with electric field gradients, 2 runs (12 atoms, spin-polarised, 800 eV cutoff): 3.8 min (440 k-points) and 6.2 min (900 k-points) on 16 vCPUs (Intel Xeon)."]}}